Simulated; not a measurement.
{"formula": "SrCN2", "space_group": "R-3m", "property": "relaxed structure and ground state", "method": {"name": "MS2", "program": "VASP 6.6.1", "in_general": "The crystal is relaxed with density functional theory in VASP, a plane-wave PAW code, using MS2, a meta-GGA functional, with spin. DFT starts from a learned potential's guess (PET-MAD or PET-OMat) where that lies near the starting structure, and from the starting structure too where the guess goes far. A few collinear magnetic orders are tried wherever a moment survives, and the relaxation keeps the starting symmetry unless such an order lowers it. All this is at 0 K, for perfectly ordered crystals, without zero-point energy, spin–orbit coupling, a Hubbard U or long-range dispersion forces. VASP gives the energies, forces and stresses, and our own optimiser moves the atoms and the cell, with the stress corrected for the finite cutoff. In our tests, runs on one structure settled in states up to 0.17 eV per atom apart, and volumes were up to 8% too small."}, "structure": {"cell": {"a": 3.971, "c": 15.097}, "sites": [["Sr", "3a", 0, 0, 0], ["C", "3b", 0, 0, 0.5], ["N", "6c", 0, 0, 0.4185]], "relaxed_in": "MS2", "starting_structure": "a measured one from the Crystallography Open Database", "before_relaxation": {"space_group": "R-3m", "cell": {"a": 3.973, "c": 15.028}, "sites": [["Sr", "3a", 0, 0, 0], ["C", "3b", 0, 0, 0.5], ["N", "6c", 0, 0, 0.418]]}}, "values": {"volume_Å3_per_atom": 17.18, "density_g_per_cm3": 3.08, "formation_energy_eV_per_atom": -0.811, "band_gap_eV": 3.3, "least_direct_gap_eV": 4.24, "magnetic_order": "none"}, "measured": ["Measured at an unlisted temperature: a = 3.973 Å and c = 15.028 Å (Liao and Dronskowski, Acta Crystallographica E, 2004; COD 2204347). The relaxed volume is 0.4% larger. In the measured cell, the relaxed fractional coordinates put every atom within 0.01 Å of its measured place."], "notes_on_the_results": {"notes": ["Relaxed SrCN₂: space group R-3m, 4 atoms in the primitive cell, 17.18 Å³ per atom, 3.08 g/cm³", "Neighbours: Sr has 6 N at 2.63 Å [SrN₆ octahedron, angles 82 to 98°]. C has 2 N at 1.23 Å (180° apart). N has 1 C at 1.23 Å and 3 Sr at 2.63 Å. The shortest Sr–Sr distance is 3.97 Å.", "Formation energy: −0.811 eV per atom, from fcc Sr (space group Fm-3m), graphite (space group P6_3/mmc) and N₂ molecules.", "Magnetism: no moments survive from a start with parallel spins.", "Band gap (MS2): 3.30 eV, indirect, from the zone-boundary point k = (0, 0, 1.5) to Γ. The least direct gap is 4.24 eV, at a point near k = (0.02, 0, 0.67). Here k is in the reciprocal axes of the conventional cell."]}, "run_times": {"this_calculation": ["VASP, MS2 single point, 2 runs (4 atoms): 37 s (108 k-points, spin-polarised, light settings) and 43 s (320 k-points) on 4 vCPUs (AMD EPYC).", "The learned potential PET-OMat, finite-difference Hessian to precondition DFT's relaxation (4 atoms): 8 s on 4 vCPUs (Intel Xeon).", "VASP, MS2 relaxation (4 atoms, 108 k-points, 3 steps): 76 s on 4 vCPUs (AMD EPYC).", "VASP, MS2 single point with band energies, 2 runs (4 atoms, 196 k-points): 67 s (bands at 15 k-points) and 2.4 min (bands at 127 k-points) on 4 vCPUs (AMD EPYC).", "Together these used 25 vCPU-minutes."]}}